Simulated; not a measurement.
{"material": "amorphous Hf₅₂Zr₃₁Si₁₇ oxide", "nominal_atomic_percent": {"Hf": 17.33, "O": 66.67, "Si": 5.67, "Zr": 10.33}, "how_its_cells_were_made": "The learned potential PET-MAD-S 1.6 cooled 6 melts of about 100 atoms (starting temperature 4200 to 4500 K) at 92 to 99 K/ps, with its pressure corrected to DFT's, to 45% of their starting temperature, and then to 300 K in a few ps. VASP, in r²SCAN+rVV10 without spin, then relaxed each glass's atoms and volume at 0 K. Springs kept the hot anions from pairing. So fast a quench leaves more disorder than a real glass has, and the composition may really crystallise or unmix.", "cell": "Number 1 of 6. One cell's values scatter about the glass's.", "atoms_in_the_cell": {"Hf": 17, "O": 66, "Si": 6, "Zr": 10}, "structure": {"method": "A learned potential's quench, last relaxed in r²SCAN+rVV10 by our DFT code.", "cubic_cell_side_angstrom": 10.695, "positions_angstrom": {"Hf": [[8.92, 9.06, 9.6], [0.92, 10.68, 0.93], [7.73, 7.74, 2.58], [6.23, 0.72, 1.87], [5.66, 5.63, 1.33], [10.12, 5.17, 4.63], [10.29, 6.82, 7.98], [4.27, 4.8, 4.2], [3.49, 3.25, 1.58], [9.08, 1.15, 6.48], [5.35, 7.88, 8.15], [5.85, 0.06, 5.74], [4.57, 8.19, 4.29], [2.68, 6.53, 6.69], [1.58, 9.86, 6.25], [4.01, 8.58, 0.81], [0.2, 7.57, 1.01]], "O": [[10.0, 0.0, 10.29], [6.88, 8.67, 9.45], [4.07, 7.86, 6.39], [1.33, 7.95, 7.26], [8.35, 4.06, 4.86], [1.87, 0.93, 2.43], [1.41, 3.41, 1.64], [8.11, 3.64, 10.06], [10.54, 9.44, 2.07], [5.91, 4.2, 2.98], [7.77, 1.88, 2.58], [5.69, 9.77, 7.49], [7.36, 4.5, 7.62], [6.36, 8.86, 4.81], [4.36, 6.74, 0.17], [3.91, 10.0, 5.19], [7.2, 1.17, 0.07], [7.99, 6.59, 4.26], [4.35, 1.49, 1.79], [10.64, 8.0, 9.69], [1.41, 8.8, 4.51], [2.64, 10.63, 7.66], [5.69, 3.89, 5.55], [7.94, 10.41, 5.75], [5.61, 0.77, 3.85], [4.9, 3.44, 8.04], [1.65, 2.64, 7.79], [6.3, 5.62, 9.75], [3.16, 2.93, 3.74], [7.63, 5.7, 1.78], [3.76, 5.13, 2.26], [4.35, 1.78, 6.13], [9.11, 8.51, 7.65], [6.75, 7.18, 6.94], [4.56, 1.02, 9.12], [8.86, 7.97, 0.86], [2.99, 6.77, 4.11], [9.24, 6.26, 6.28], [5.45, 10.02, 0.58], [3.85, 6.3, 8.3], [9.96, 4.06, 2.91], [2.3, 0.42, 10.27], [0.65, 3.58, 5.08], [0.59, 5.69, 0.4], [3.97, 9.16, 9.42], [7.47, 9.86, 2.32], [10.58, 10.66, 6.75], [3.84, 9.4, 2.72], [3.12, 4.65, 5.95], [5.67, 7.55, 2.32], [1.94, 8.67, 0.86], [5.08, 3.84, 0.44], [10.19, 1.34, 1.81], [8.2, 0.4, 8.56], [6.79, 1.76, 6.71], [9.78, 1.34, 4.51], [0.62, 5.01, 7.96], [8.87, 6.05, 9.15], [0.2, 3.25, 9.98], [9.7, 2.61, 7.91], [9.07, 8.77, 3.99], [5.41, 6.29, 4.79], [2.64, 4.09, 10.36], [1.85, 1.0, 5.01], [0.36, 6.71, 3.01], [0.97, 6.29, 5.38]], "Si": [[1.12, 4.22, 0.27], [7.7, 4.94, 9.15], [1.4, 7.25, 4.12], [5.53, 2.78, 6.72], [0.37, 3.44, 8.32], [3.3, 10.69, 9.1]], "Zr": [[2.44, 2.7, 6.0], [7.9, 3.82, 2.86], [6.18, 10.65, 9.4], [9.17, 10.64, 3.08], [8.19, 8.3, 5.77], [7.08, 5.43, 5.84], [3.51, 0.6, 3.62], [4.39, 4.71, 9.42], [8.92, 1.8, 9.91], [0.57, 2.36, 3.33]]}}, "density": {"method": "The volume that VASP's r²SCAN+rVV10 gave after the learned potential's quench.", "known_error": "It was 4% from the measured density (root mean square) in 45 oxide glasses and dense films.", "g_per_cm3": 7.02}, "thermal_conductivity": {"method": "Calculated by the harmonic theory of Allen and Feldman, in r²SCAN+rVV10 without spin, by our plane-wave PAW DFT code. That relaxed the cell's atoms again at its volume, to 0.003 eV/Å, and found its force constants by perturbation theory, at 500 eV and Γ. They were interpolated to 4×4×4 wavevectors, with the long-ranged forces of the Born charges. A mode's diffusivity sums its couplings to the others by the heat flux, and we gave that sum's delta function a Gaussian's standard deviation of 1.2 meV, which is four spacings of the lower half of the modes. The modes have Bose–Einstein statistics, and the structure is frozen at every temperature. Anharmonicity, the long free paths of sound waves, any electrons' heat and a film's interfaces are left out.", "known_error": "It usually reads low, and it failed its check on films. For about 55 bulk oxide glasses at room temperature, it gave a median 0.8 of the measured value, and 0.65 to 1.1 for eight in ten. About a quarter of those were measured as diffusivities, which we multiplied by our own heat capacities. For 19 oxide and nitride films the median was 0.8 too, but that range was 0.5 to 1.6, and it predicted the changes between one laboratory's films no better than assuming none. In–Zn and In–Ga–Zn oxides read 0.45 to 0.75, and no oxide of Hf or Zr could be checked. Other temperatures are nearly unchecked, and the cold values can be much lower still, as Si₃N₄'s was at 100 K.", "at_300_k_w_per_m_k": 0.819, "along_x_y_and_z_at_300_k_w_per_m_k": [0.874, 0.788, 0.794], "by_temperature_w_per_m_k": {"100 K": 0.408, "150 K": 0.563, "200 K": 0.678, "250 K": 0.76, "300 K": 0.819, "400 K": 0.892, "500 K": 0.934, "600 K": 0.959}}, "dielectric_response": {"method": "Perturbation theory in r²SCAN+rVV10 by our DFT code, on a shifted 2×2×2 mesh, with the ions' part from the harmonic modes at Γ. One soft mode can dominate that part in a cell.", "known_error": "These weren't themselves checked against measurements. In 356 oxide cells both constants were a median 2% above those of a method in VASP, whose static constant erred by about 25% against measured oxides. That one was 1.6 to 1.8 times too high for five of nine films with much La or Zr, and only 0.4 to 0.6 of the four highest measured constants, those of Nb₂O₅, SrTa₂O₆, LaLuO₃ and a bismuth borate.", "electronic_dielectric_constant": 4.1, "static_dielectric_constant": 18.8, "mean_born_charges_e": {"Hf": 4.97, "O": -2.37, "Si": 3.71, "Zr": 4.96}}, "run_times": ["r²SCAN+rVV10 relaxation, perturbation theory with a field and Allen–Feldman sums in our DFT code (99 atoms): 782 s on 16 vCPUs (AMD EPYC)."]}